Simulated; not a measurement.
{"formula": "Zr2IrSi", "space_group": "Amm2", "property": "orbital make-up of the electronic states", "method": {"name": "r²SCAN, with Löwdin's projections of the states", "program": "our DFT code", "known_error": "In our tests on 61 crystals, our DFT code and VASP agreed within 0.05 eV on a centre and 1 point on a share nine times in ten, but another choice of orbitals often changes a share by 10 to 60% of itself, and typically moves a centre by 0.1 eV, or by 0.3 for an early metal's d and 0.7 for a metal's p."}, "notes": ["Our DFT code projects the states on free atoms' orbitals, made orthogonal by Löwdin's method, and our own script averages over energy, so counts and shares are approximate.", "A shell's centre is the mean energy of the middle 80% of its filled states, over all its element's atoms, and its marks are the means around their 10% and 90% points. Its count includes its share of the bonds, so a formally empty shell has one too.", "Energies are from the Fermi level, and states are counted down to −12 eV, or −17 for Zr 4d and Si 3p. A shell may have gaps between its marks, so its centre is a mean and needn't be a level. Weight in a distant band can pull a mark far out, and the centre too.", "Densities of states are of both spins, and are converged to about 5%, except beside narrow peaks and in dips. Those at the Fermi level are averaged over about 0.1 eV, so beside a steep edge they take in its tail.", "The rest of the states lies in shells that aren't named, such as most elements' outer s, or in no orbital, as between the atoms. Most metals' empty p shells aren't projected on, so their neighbours' counts and shares take in part of that weight.", "These states are calculated without spin–orbit coupling, which would split Ir 5d."], "structure": {"cell": {"a": 3.918, "b": 3.738, "c": 10.125}, "sites": [["Zr", "2a", 0, 0, 0], ["Zr", "2b", 0.5, 0, 0.2853], ["Ir", "2a", 0, 0, 0.7282], ["Si", "2b", 0.5, 0, 0.5652]], "relaxed_in": "r²SCAN", "starting_structure": "a calculated one from the Alexandria database"}, "values": {"filled_shells": {"Zr 4d": {"electrons_per_atom": 3.0, "centre_eV": -2.63, "lower_mark_eV": -5.6, "upper_mark_eV": -0.5}, "Ir 5d": {"electrons_per_atom": 7.9, "centre_eV": -3.43, "lower_mark_eV": -4.8, "upper_mark_eV": -1.6}, "Si 3p": {"electrons_per_atom": 3.1, "centre_eV": -3.4, "lower_mark_eV": -5.6, "upper_mark_eV": -1.0}}, "states_at_the_fermi_level_per_eV_per_atom": 0.69, "mean_states_per_eV_per_atom_in_ranges_from_the_fermi_level": {"−1.5 to 0 eV": 0.58, "−0.3 to 0 eV": 0.52, "0 to 0.3 eV": 0.81, "0 to 1.5 eV": 0.75}, "shares_at_the_fermi_level_percent": {"Zr 4d": 64, "Ir 5d": 16, "Si 3p": 8, "the rest": 12}, "states_at_the_fermi_level_per_eV_per_atom_of_its_element": {"Zr 4d": 0.88, "Ir 5d": 0.45, "Si 3p": 0.21}}, "ground_state": {"method": "r²SCAN", "program": "our DFT code", "energy_above_hull_meV_per_atom": 59, "magnetic_order": "none"}, "notes_on_the_results": {"notes": ["Within 1.5 eV of the Fermi level the density of states, per eV and atom and averaged over about 0.1 eV, is highest (0.89) at +0.60 eV. It stays above half of that from −0.23 to +1.38 eV. Within 1.5 eV of the Fermi level it is lowest (0.38) at −0.35 eV."]}, "run_times": {"this_property": ["Our DFT code, r²SCAN single point with density of states (4 atoms, 900 k-points, 6,137-point k-mesh for the density of states): 15 s on 16 vCPUs (AMD EPYC)."]}}